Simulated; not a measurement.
{"formula": "Sc6CoIr5", "space_group": "Cmmm", "property": "Bader charges", "method": {"name": "r²SCAN, with Bader's analysis of the density", "program": "our DFT code", "known_error": "In our tests on over 100 crystals, our DFT code's and VASP's mean charges of an element differed by 0.01 e in the median, and by about 0.3 e at most, in perchlorates, where our DFT code's match a calculation with all the electrons."}, "notes": ["Sites are numbered by element in the order of the structure's list, and are given only where an element's atoms differ by 0.05 e or more.", "A Bader charge is not an oxidation state: in a salt it's usually smaller, and in an alloy it also counts how the atoms share the space.", "Our own script averages the atoms' charges, and gives any maximum of the density on a bond between two like atoms of a non-metal or metalloid to those atoms.", "Electrons between the atoms, as in an electride, count as an atom's unless the density has a maximum there.", "The values leave out spin–orbit coupling.", "The remaining notes are on the crystal's structure and ground state.", "r²SCAN can give a metal moments that are too large, or that the real one lacks, and can choose the wrong order."], "values": {"mean_charges_e": {"Sc": 1.6, "Co": -0.8, "Ir": -1.76}, "charges_of_unlike_sites_e": {"Ir1": -1.86, "Ir2": -1.89, "Ir3": -1.59}, "mean_basin_volumes_Å3": {"Sc": 9.6, "Co": 17.5, "Ir": 24.4}}, "structure": {"cell": {"a": 4.533, "b": 13.598, "c": 6.398}, "sites": [["Sc", "4k", 0, 0, 0.2464], ["Sc", "8n", 0, 0.3346, 0.2478], ["Co", "2b", 0.5, 0, 0], ["Ir", "2c", 0.5, 0, 0.5], ["Ir", "4i", 0, 0.1659, 0], ["Ir", "4j", 0, 0.167, 0.5]], "relaxed_in": "r²SCAN", "starting_structure": "a calculated one from the Alexandria database"}, "ground_state": {"method": "r²SCAN", "program": "our DFT code", "energy_above_hull_meV_per_atom": 0, "magnetic_order": "ferromagnetic"}, "run_times": {"this_property": ["Our DFT code, r²SCAN single point with Bader charges (12 atoms, 432 k-points, spin-polarised): 34 s on 16 vCPUs (AMD EPYC)."]}}